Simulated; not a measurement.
{"step": "cyclo[C(CHCH3)CHCHCHCH]* → cyclo[C(CHCH2)CHCHCHCH]* + H*", "face": "Ni₂Al₃(10-11)", "about": "Part of a network of reactions for the thermal atomic layer deposition of Ni2Al3 on itself. The slab was cut from the crystal at rev-vdW-DF2's lattice (a = 4.023, c = 4.895 Å), and is 8.5 Å thick, with its lowest 56% of atoms held and Al outermost. In rev-vdW-DF2 it had the lowest surface energy of 27 endings of 9 low-index faces that aren't polar, each in its smallest cell, at chemical potentials midway between those of the film's equilibria with its two neighbouring solids. In rev-vdW-DF2's tests of this slab with Cl, CO and an adatom, a finer k-mesh than the energies' moved an energy of adsorption by up to 0.01 eV (0.9%), a wider cell (where the site was the same) by 0.01 eV (0.9%), and more held layers by 0.04 eV (2.9%), where the percentages are of those energies' mean size.", "method": "Plane-wave PAW DFT in our DFT code. rev-vdW-DF2 made the structures and vibrations, from starts that learned potentials proposed, and r²SCAN+rVV10, optB88-vdW and RPBE are single points on those structures. optB88-vdW is close kin to rev-vdW-DF2, so their agreement shows little, and RPBE has no dispersion, so it binds large fragments too weakly. A star marks what is adsorbed. Each fragment is alone in its cell on a clean face, where a film that grows is crowded and rough. Energies are electronic, with no zero-point energy unless they say so. The slab is Al60Ni30, with its lowest 50 atoms held, in a cell of 1.21 nm² by 27.5 Å, with a dipole correction. Its k-mesh is 2×2 shifted for structures and 3×3 for energies, which are extrapolated from a Gaussian smearing of 0.2 eV. Each energy had a search for lower electronic states. rev-vdW-DF2's also tested for a magnet, and the other methods have spin only where it found one. Wavenumbers are with the slab held still, so by the reduced mass the stretch of a bond to one of its atoms is too low, by up to about half where that atom is much the lighter. Reactants and products are each at their lowest found, and apart, from runs that aren't among those timed here. Free molecules and solids were relaxed in rev-vdW-DF2 too, in cells and meshes of their own, and each method has one cutoff for them and the slab. Atoms count as bonded within 1.22 times the sum of their covalent radii plus 0.1 Å, and hollows of different stacking aren't told apart.", "search": "The learned potential PET-MAD began 18 scans and 40 guesses with the bonds half made, and refined the lowest, which it also tried at 24 other places. Another learned potential climbed from 32 copies of the lowest tops. DFT tried 4 of the lowest paths, and a lower one may exist. Moves between sites and conformers are taken to be faster than the step. One calculator jumped between all these structures, which is the likely cause of any warning on its trajectory's energy.", "known_errors": ["Against 15 barriers of small molecules on Ru, Rh, Ir and NiAl, derived from measurements (three are those of functionals that match molecular beams, one of them RPBE), the mean absolute error was 0.41 eV (46% of the mean size) in rev-vdW-DF2, 0.50 (55%) in r²SCAN+rVV10, 0.35 (39%) in optB88-vdW and 0.16 (18%) in RPBE. On average rev-vdW-DF2 put the 7 from the gas 0.56 eV (77%) too low, the 5 splittings on the surface 0.29 eV (31%) too low and the 3 recombinations 0.28 eV (22%) too high. In rev-vdW-DF2, 29 differences between them of over 0.2 eV (0.87 on average) were 58% off, and 86% had the right sign. So rev-vdW-DF2 missed our pass mark (0.2 eV and 25%, with differences under 50% off and 85% right in sign). RPBE met it. Trends between faces are barely tested. No measured case had a halogen, a precursor or a large ligand, or was on Mo or a silicide.", "A random 162 steps were searched again on PET-MAD alone, about three times as hard and from another seed. In rev-vdW-DF2 its top was over 0.1 eV lower (about 14% of a typical barrier) in 24, and that much higher in 11. Only 10 of the lower ones were converged saddles that lead to the products, and those were at most 0.5 eV lower.", "As a test of the program alone, VASP made r²SCAN+rVV10 single points on the same structures for 1099 steps of smaller fragments without spin. Its barriers differed from our DFT code's by a mean 0.004 eV (0.6% of their mean size), and by at most 0.03."], "outcome": "The top is a saddle that was converged on DFT's forces, with a negative curvature along its mode. DFT relaxations from its two sides gave the structures before and after it. Those could stop at 0.05 eV/Å, so either may be a shelf and no true minimum.", "top_above_the_reactants_eV": {"rev-vdW-DF2": 1.27, "r²SCAN+rVV10": 1.41, "optB88-vdW": 1.23, "RPBE": 1.25, "range": "0.18 eV, 14% of their mean size (0.18 eV without RPBE)"}, "top_above_the_free_molecule_eV": {"rev-vdW-DF2": -1.59, "r²SCAN+rVV10": -1.67, "optB88-vdW": -1.64, "RPBE": -0.31, "range": "1.36 eV, 104% of their mean size (0.08 eV without RPBE)", "signs": "agree"}, "reaction_energy_eV": {"rev-vdW-DF2": -0.14, "r²SCAN+rVV10": -0.12, "optB88-vdW": -0.2, "RPBE": -0.08, "range": "0.12 eV, 89% of their mean size (0.08 eV without RPBE)", "signs": "agree"}, "rates": {"about": "By transition-state theory, at kT/h over the highest in free energy of the top and the two sides, with no tunnelling, diffusion or count of equivalent paths. Where two fragments meet, a constant is per site, and is to be multiplied by both coverages. The adsorbate's atoms vibrate harmonically on a rigid slab, with imaginary modes and those under 50 cm⁻¹ raised to that, which understates the entropy of what is loosely bound.", "°C": [200, 300, 400], "forward": {"rev-vdW-DF2_zero_point_change_to_the_top_eV": -0.15, "rev-vdW-DF2_prefactor_over_the_top_at_300_°C_per_s": "8.3e+12", "log10_rate_constant_per_s": {"rev-vdW-DF2": [0.9, 3.0, 4.6], "r²SCAN+rVV10": [-0.6, 1.8, 3.5], "optB88-vdW": [1.4, 3.4, 4.9], "RPBE": [1.1, 3.2, 4.7], "range": [2.0, 1.6, 1.4], "range_without_RPBE": [2.0, 1.6, 1.4]}}, "backward": {"rev-vdW-DF2_zero_point_change_to_the_top_eV": 0.01, "rev-vdW-DF2_prefactor_over_the_top_at_300_°C_per_s": "3.9e+13", "log10_rate_constant_per_s": {"rev-vdW-DF2": [-1.6, 1.1, 3.0], "r²SCAN+rVV10": [-2.8, 0.1, 2.1], "optB88-vdW": [-1.7, 1.0, 2.9], "RPBE": [-0.7, 1.9, 3.7], "range": [2.1, 1.8, 1.6], "range_without_RPBE": [1.2, 1.0, 0.9]}}, "from_the_gas": {"about": "Of an ideal gas that is trapped at every collision, and then either leaves or takes this step, on 15 sites a nm².", "collisions_per_site_and_s_at_10_Pa": [8400.0, 7600.0, 7100.0], "log10_chance_per_collision": {"rev-vdW-DF2": [0.0, 0.0, 0.0], "r²SCAN+rVV10": [0.0, 0.0, 0.0], "optB88-vdW": [0.0, 0.0, 0.0], "RPBE": [-1.2, -1.8, -2.3], "range": [1.2, 1.8, 2.3], "range_without_RPBE": [0.0, 0.0, 0.0]}}}, "in_rev-vdW-DF2": {"apart": {"cyclo[C(CHCH3)CHCHCHCH]*": "C to 1 Al (×5)", "cyclo[C(CHCH2)CHCHCHCH]*": "C to 1 Al (×5)", "H*": "H to 1 Al"}, "along_the_path": {"before": {"eV_against_the_top_on_the_structures_mesh": -1.21, "parting_C1–H4_Å": 1.1, "bonded": "C to 1 Al (×3)"}, "top": {"eV_against_the_top_on_the_structures_mesh": 0.0, "parting_C1–H4_Å": 1.85, "bonded": "H to 1 Al; C to 1 Al (×3)"}, "after": {"eV_against_the_top_on_the_structures_mesh": -0.82, "parting_C1–H4_Å": 3.15, "bonded": "C to 1 Al (×3); H to 1 Al"}}, "at_the_top": {"bonds_to_the_slab_Å": {"H4–Al(s)": [1.65], "C5–Al(s)": [2.52], "C8–Al(s)": [2.26], "C12–Al(s)": [2.36]}, "own_bonds_Å": {"C1–C5": 1.38, "C5–C7": 1.46, "C7–C8": 1.46, "C8–C10": 1.43, "C10–C12": 1.41, "C7–C14": 1.39, "C12–C14": 1.45}, "bader_charge_e": -1.56, "bader_charges_e": {"C1": -0.03, "C5": -0.22, "C7": -0.04, "C8": -0.41, "C10": -0.1, "C12": -0.32, "C14": -0.1}, "work_function_eV": {"clean": 3.87, "with_it": 3.66}, "largest_move_of_a_slab_atom_Å": 0.24, "wavenumbers_cm-1": "437i 64 77 91 174 203 226 232 316 336 441 475 564 608 645 692 734 745 763 821 846 869 885 908 996 1008 1032 1056 1179 1206 1232 1326 1350 1359 1398 1454 1486 1604 3024 3054 3068 3094 3105 3116 3146", "structure_Å": "C1 0.00 0.00 3.00; H2 0.28 1.00 3.33; H3 0.66 -0.81 3.30; H4 1.31 0.28 1.73; C5 -1.29 -0.28 2.60; H6 -1.61 -1.33 2.61; C7 -2.36 0.70 2.55; C8 -2.23 2.14 2.37; H9 -1.35 2.71 2.67; C10 -3.55 2.69 2.43; H11 -3.80 3.75 2.46; C12 -4.48 1.63 2.48; H13 -5.54 1.75 2.71; C14 -3.73 0.40 2.60; H15 -4.15 -0.59 2.74; Al(s) 1.61 0.53 0.13; Al(s) -1.34 -0.42 0.09; Al(s) -1.90 2.54 0.17; Al(s) -4.76 1.69 0.14"}}, "notes": ["No barrier was sought between the gas and its adsorbed state."], "run_times": ["a search for a fragment's poses with the learned potential PET-MAD (105 atoms): 888 s on 16 vCPUs (Intel Xeon).", "a search for a step's saddles with the learned potential PET-MAD (105 atoms): 1,248 s on 16 vCPUs (AMD EPYC).", "rev-vdW-DF2 search for a saddle and its ends in our DFT code, with the learned potential PET-MAD choosing the steps, 2 runs (105 atoms): 1,328 to 2,060 s each on 16 vCPUs (AMD EPYC, Intel Xeon).", "rev-vdW-DF2 relaxation of a slab in our DFT code (90 atoms): 31 s on 16 vCPUs (AMD EPYC).", "rev-vdW-DF2 single point on a slab in our DFT code, with a search for lower electronic states, 3 runs (90 to 105 atoms): 22 to 587 s each on 16 vCPUs (AMD EPYC, Intel Xeon).", "r²SCAN+rVV10 single point on a slab in our DFT code, with a search for lower electronic states, 2 runs (90 to 105 atoms): 209 to 266 s each on 16 vCPUs (Intel Xeon).", "optB88-vdW single point on a slab in our DFT code, with a search for lower electronic states, 2 runs (90 to 105 atoms): 76 to 123 s each on 16 vCPUs (Intel Xeon).", "RPBE single point on a slab in our DFT code, with a search for lower electronic states, 2 runs (90 to 105 atoms): 56 to 205 s each on 16 vCPUs (AMD EPYC, Intel Xeon).", "searches for saddles and their ends with a learned potential, and not DFT (105 atoms): 7 s on one shared H100.", "rev-vdW-DF2 force constants of an adsorbate by finite differences in our DFT code, 3 runs (105 atoms): 394 to 879 s each on 16 vCPUs (AMD EPYC, Intel Xeon)."]}